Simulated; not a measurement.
{"formula": "Ta6Nb5Ir", "space_group": "Immm", "property": "plasma frequency and Fermi velocity", "method": {"name": "r²SCAN", "program": "The DFT code and BoltzTraP2 26.3.1", "known_error": "In our tests on 28 metals, its plasma frequencies missed the measured ones by 13% in the median and were mostly too high, most of all in the magnets Fe and FeSn, at 1.7 and 2.6 times the measured."}, "notes": ["BoltzTraP2 interpolated the bands from 438 irreducible k-points. The sums over the Fermi surface are at 300 K, without spin–orbit coupling. The plasma frequency is Drude's, unscreened. All electrons are taken to have one mean free path λ, which isn't calculated. Correlations that make electrons heavier are left out."], "values": {"plasma_frequency_eV": 5.75, "rms_fermi_velocity_1e5_m_per_s": 4.89, "resistivity_times_mean_free_path_1e-16_ohm_m2": 7.73, "lowest_plasma_frequency_eV": 4.89, "highest_plasma_frequency_eV": 6.83, "resistivity_times_mean_free_path_along_best_axis_1e-16_ohm_m2": 5.81, "resistivity_times_mean_free_path_along_worst_axis_1e-16_ohm_m2": 10.3}, "structure": {"cell": {"a": 4.656, "b": 6.558, "c": 13.797}, "sites": [["Ta", "4g", 0, 0.2536, 0], ["Ta", "8l", 0, 0.2481, 0.335], ["Nb", "2b", 0, 0.5, 0.5], ["Nb", "4i", 0, 0, 0.1649], ["Nb", "4j", 0.5, 0, 0.3335], ["Ir", "2c", 0.5, 0.5, 0]], "relaxed_in": "r²SCAN", "starting_structure": "a calculated one from the Alexandria database"}, "ground_state": {"method": "r²SCAN", "program": "dft", "energy_above_hull_meV_per_atom": 10, "magnetic_order": "none"}, "notes_on_the_results": {"notes": ["The plasma frequency is 6.83 eV along b, 5.37 along c and 4.89 along a, with a root mean square of 5.75. On their own k-mesh, these sums have 0.93 states per eV and atom at the Fermi level.", "The resistivity times λ is 5.81 × 10⁻¹⁶ Ω m² along b, 8.40 along c and 10.3 along a, with a harmonic mean of 7.73."]}, "run_times": {"this_property": ["r²SCAN single point with band energies, 5 runs (12 atoms, 192 k-points): from 10 s (bands at 66 k-points) to 28 s (bands at 438 k-points) on 16 vCPUs (AMD EPYC), summing to 1.7 min.", "BoltzTraP2, band interpolation and Boltzmann transport, 3 runs (12 atoms, 12 bands): from 8 s (66 irreducible k-points) to 8 s (438 irreducible k-points) on 4 vCPUs (AMD EPYC), summing to 24 s.", "Together these used 29 vCPU-minutes."]}}